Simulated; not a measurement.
{"formula": "Ga2GeSe4", "space_group": "Cccm", "property": "large polarons", "method": {"name": "r²SCAN, by Fröhlich's model and Feynman's solution of it, from the band masses, the Born charges and the vibrations at Γ", "program": "dft", "known_error": "In our tests on six simple semiconductors and halides, the electrons' coupling lay within 20% of the value that follows from measurements in five (listed by Devreese, arXiv:cond-mat/0004497) and was half of it in CuCl (whose measured phonon we took from memory), and holes, edges of d or f bands and compounds of Pb, Bi or Po weren't tested."}, "notes": ["The remaining notes are on the crystal's structure and ground state.", "The gap in r²SCAN is typically 20 to 30% too narrow, by our tests."], "caution": "Some of these results are doubtful; see the notes after them.", "values": {"electron_frohlich_coupling": null, "electron_polaron_binding_meV": null, "electron_polaron_mass_m_e": null, "hole_frohlich_coupling": null, "hole_polaron_binding_meV": null, "hole_polaron_mass_m_e": null, "mean_longitudinal_polar_phonon_meV": null}, "structure": {"cell": {"a": 6.282, "b": 10.39, "c": 10.378}, "sites": [["Ga", "8l", 0.002, 0.2659, 0], ["Ge", "4a", 0, 0, 0.25], ["Se", "8k", 0.25, 0.25, 0.1778], ["Se", "8l", 0.2253, 0.926, 0]], "relaxed_in": "r²SCAN", "starting_structure": "a guess, made by putting other elements into another crystal's structure, and relaxing or resizing it with learned potentials"}, "ground_state": {"method": "r²SCAN", "program": "dft", "energy_above_hull_meV_per_atom": 128, "magnetic_order": "none"}, "notes_on_the_results": {"notes": ["A vibration at Γ is imaginary, at 120i cm⁻¹, so the crystal would distort. That vibration's kinetic energy is 86% Ge and 13% Se. The model can't be solved with that vibration. ε∞, which doesn't depend on the vibrations, is 11.06."]}, "run_times": {"this_property": ["r²SCAN DFPT Γ-point phonons, permittivity and Born charges with their ground state (14 atoms, 48 k-points, further k-points of its own for the field's response): 2.2 min on 16 vCPUs (Intel Xeon).", "r²SCAN single point with band energies, 2 runs (14 atoms, 32 k-points): 13 s (bands at 56 k-points) and 19 s (bands at 98 k-points) on 16 vCPUs (Intel Xeon).", "r²SCAN single point with band energies, 5 runs (14 atoms, 32 k-points): from 19 s (bands at 7 k-points) to 37 s (bands at 14 k-points) on 4 vCPUs (Intel Xeon), summing to 2.5 min.", "Together these used 54 vCPU-minutes."]}}